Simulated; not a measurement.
{"formula": "HoErO2Se", "space_group": "P2_1/m", "property": "orbital make-up of the electronic states", "method": {"name": "r²SCAN, with Löwdin's projections of the states", "program": "our DFT code", "known_error": "In our tests on 61 crystals, our DFT code and VASP agreed within 0.05 eV on a centre and 1 point on a share nine times in ten, but another choice of orbitals often changes a share by 10 to 60% of itself, and typically moves a centre by 0.1 eV, or by 0.3 for an early metal's d and 0.7 for a metal's p."}, "notes": ["Our DFT code projects the states on free atoms' orbitals, made orthogonal by Löwdin's method, and our own script averages over energy, so counts and shares are approximate.", "A shell's centre is the mean energy of the middle 80% of its filled states, over all its element's atoms, and its marks are the means around their 10% and 90% points. Its count includes its share of the bonds, so a formally empty shell has one too.", "What a shell has below the lowest energy that is counted, as in the 2s bands of N, O and F, is left out, so its count can be short.", "Energies are from the valence-band top, and states are counted down to −12 eV. A shell may have gaps between its marks, so its centre is a mean and needn't be a level. Weight in a distant band can pull a mark far out, and the centre too.", "The shares of the highest filled and the lowest empty state are means over any states that are degenerate with them. Those within 0.3 eV can differ, since a flatter band nearby can outweigh that state.", "The rest of the states lies in shells that aren't named, such as most elements' outer s, or in no orbital, as between the atoms. Most metals' empty p shells aren't projected on, so their neighbours' counts and shares take in part of that weight.", "The d shells of Ho and Er are wide enough to take in part of the neighbours' states, so their weight in the filled states can be too high.", "These states are calculated without spin–orbit coupling, which would split Se 4p.", "The remaining notes are on the crystal's structure and ground state.", "Ho and Er are calculated as trivalent, with their 4f electrons held in the core, so those moments and levels are left out. Their PAW files are pslibrary's, regenerated with an added f projector that was set by agreement with VASP.", "The gap in r²SCAN is usually too narrow, but the 4f levels that are left out, above all Pr's and Tb's, can really lie inside a wide gap, and make the real one narrower still."], "structure": {"cell": {"a": 6.376, "b": 3.953, "c": 7.473, "beta": 106.95}, "sites": [["Ho", "2e", 0.1799, 0.25, 0.4237], ["Er", "2e", 0.1764, 0.25, 0.9157], ["O", "2e", 0.9796, 0.25, 0.6232], ["O", "2e", 0.9884, 0.25, 0.1192], ["Se", "2e", 0.5456, 0.25, 0.2599]], "relaxed_in": "r²SCAN", "starting_structure": "a calculated one from the Alexandria database"}, "values": {"filled_shells": {"Ho 5d": {"electrons_per_atom": 1.4, "centre_eV": -3.36, "lower_mark_eV": -6.7, "upper_mark_eV": -1.3}, "Er 5d": {"electrons_per_atom": 1.4, "centre_eV": -3.29, "lower_mark_eV": -6.5, "upper_mark_eV": -1.3}, "O 2p": {"electrons_per_atom": 4.9, "centre_eV": -3.2, "lower_mark_eV": -4.4, "upper_mark_eV": -1.7}, "Se 4p": {"electrons_per_atom": 4.8, "centre_eV": -1.43, "lower_mark_eV": -3.0, "upper_mark_eV": -0.6}}, "shares_within_0.3_eV_of_the_valence_band_top_percent": {"Se 4p": 84, "O 2p": 6, "Ho 5d": 4, "Er 5d": 4, "the rest": 1}, "shares_within_0.3_eV_of_the_conduction_band_bottom_percent": {"Ho 5d": 44, "Er 5d": 28, "O 2p": 5, "Se 4p": 1, "the rest": 22}, "shares_of_the_highest_filled_state_percent": {"Se 4p": 86, "O 2p": 7, "Ho 5d": 3, "Er 5d": 3, "the rest": 1}, "shares_of_the_lowest_empty_state_percent": {"Ho 5d": 55, "Er 5d": 21, "O 2p": 5, "the rest": 20}}, "ground_state": {"method": "r²SCAN", "program": "our DFT code", "energy_above_hull_meV_per_atom": 1, "magnetic_order_without_4f_moments": "none"}, "run_times": {"this_property": ["Our DFT code, r²SCAN single point with density of states (10 atoms, 112 k-points, 1,008-point k-mesh for the density of states): 33 s on 16 vCPUs (Intel Xeon)."]}}